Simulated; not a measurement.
{"formula": "Ba3In2O5F2", "space_group": "I4/mmm", "property": "quasiparticle band gap", "method": {"name": "G₀W₀ from r²SCAN, without phonons or spin–orbit coupling, but for the values that name the coupling", "program": "dft", "known_error": "In our tests on 25 oxides such as SnO₂, CaO and LaAlO₃, G₀W₀ from r²SCAN missed 12 measured band gaps by 0.4 eV on average, either way, and lay 0.3 above 13 edges of absorption."}, "notes": ["For the gap with spin–orbit coupling, each band edge is moved as the coupling moves it in r²SCAN.", "Excitons absorb light below this gap: by some tens of meV in a covalent semiconductor, by up to several tenths of an eV in an oxide, and by 1 to 4 eV where molecular ions or separate groups, such as NO₂⁻ or VO₄³⁻, hold them.", "The DFT code gives the quasiparticle levels, and our own scripts extrapolate them in plane waves and k-points and interpolate them onto a denser mesh of k-points.", "Coordinates of k are in the reciprocal axes of the conventional cell."], "values": {"band_gap_eV": 3.85, "gap_type": "indirect", "valence_top_at": "zone-boundary point k = (0.5, 0.5, 0.5)", "conduction_bottom_at": "Γ", "least_direct_gap_eV": 4.84, "least_direct_gap_at": "Γ", "numerical_error_eV": 0.1, "quasiparticle_weight_at_valence_top": 0.78, "quasiparticle_weight_at_conduction_bottom": 0.84, "gap_between_the_same_states_in_r²SCAN_eV": 2.42, "gap_between_the_same_states_with_bare_exchange_eV": 10.7, "band_gap_with_spin_orbit_eV": 3.85, "least_direct_gap_with_spin_orbit_eV": 4.8}, "structure": {"cell": {"a": 4.2, "c": 22.729}, "sites": [["Ba", "2a", 0, 0, 0], ["Ba", "4e", 0, 0, 0.1765], ["In", "4e", 0, 0, 0.4082], ["O", "2b", 0, 0, 0.5], ["O", "8g", 0, 0.5, 0.1039], ["F", "4e", 0, 0, 0.296]], "relaxed_in": "r²SCAN", "starting_structure": "a calculated one from the Materials Project"}, "ground_state": {"method": "r²SCAN", "program": "dft", "energy_above_hull_meV_per_atom": 10, "band_gap_eV": 2.42, "magnetic_order": "none"}, "notes_on_the_results": {"notes": ["On 49 k-points, with the screening and the empty bands cut off at 100 eV, G₀W₀'s gap is an unconverged 3.37 eV. Extrapolating the mesh, from 25 and 49 points, changes that by −0.01 eV. Extrapolating the basis, by runs with harder PAW files and cutoffs of up to 260 eV on a coarser mesh, and by a remainder that is fitted to higher cutoffs in small cells, changes it by +0.49 eV. An edge lies between the mesh's points, where the correction is interpolated. The numerical error is about ±0.10 eV, mostly from the basis.", "Spin–orbit coupling changes r²SCAN's gap by under 0.02 eV."]}, "run_times": {"this_property": ["G₀W₀@r²SCAN quasiparticle energies with their ground state, 3 runs (12 atoms): from 21 s (16 k-points, 505 bands, 100 eV screening cutoff) to 51 s (16 k-points, 548 bands, 105 eV screening cutoff) on 4 vCPUs (AMD EPYC), summing to 95 s.", "G₀W₀@r²SCAN quasiparticle energies with their ground state, 2 runs (12 atoms): 19 s (49 k-points, 505 bands, 100 eV screening cutoff) and 37 s (16 k-points, 1,023 bands, 165 eV screening cutoff) on 16 vCPUs (AMD EPYC).", "G₀W₀@r²SCAN quasiparticle energies with their ground state (12 atoms, 16 k-points, 1,966 bands, 260 eV screening cutoff): 49 s on 60 vCPUs (Intel Xeon).", "r²SCAN single point with band energies (12 atoms, 49 k-points, bands at 15 k-points): 9 s on 4 vCPUs (AMD EPYC).", "r²SCAN+SOC single point with band energies (12 atoms, 49 k-points, with a search for the band edges over many further k-points): 12 s on 16 vCPUs (AMD EPYC).", "Together these used 74 vCPU-minutes."]}}